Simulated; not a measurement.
{"formula": "Zr2PdAl3", "space_group": "P6_3/mmc", "property": "a calculation that gave no result", "of": {"calculation": "magnetocrystalline anisotropy", "settings": {"functional": "r2SCAN", "self-consistent": false}}, "method": {"name": "magnetocrystalline anisotropy, for the crystal as relaxed in r²SCAN", "program": "dft"}, "notes": ["The remaining notes are on the crystal's structure and ground state.", "r²SCAN can give a metal moments that are too large, or that the real one lacks, and can choose the wrong order."], "structure": {"cell": {"a": 5.361, "c": 8.355}, "sites": [["Zr", "4f", "1/3", "2/3", 0.0693], ["Pd", "2a", 0, 0, 0], ["Al", "6h", 0.8309, 0.6618, 0.25]], "relaxed_in": "r²SCAN", "starting_structure": "a calculated one from the Alexandria database"}, "ground_state": {"method": "r²SCAN", "program": "dft", "energy_above_hull_meV_per_atom": 0, "magnetic_order": "ferromagnetic"}, "notes_on_the_results": {"notes": ["The anisotropy is not settled, since the spins' response to spin–orbit coupling could not be solved."]}, "run_times": {"this_calculation": ["r²SCAN single point with force-theorem magnetic anisotropy, stopped by an error (12 atoms, 245 k-points, spin-polarised): 24 s on 16 vCPUs (Intel Xeon)."]}}